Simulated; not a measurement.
{"formula": "SrMoO3", "space_group": "P-1", "property": "a calculation that gave no result", "of": {"calculation": "spin-polarised G₀W₀", "settings": {"start": "HSE06"}}, "method": {"name": "spin-polarised G₀W₀, for the crystal as relaxed in r²SCAN+U (U = 2.7 eV on Mo)", "program": "VASP 6.6.1"}, "notes": ["The remaining notes are on the crystal's structure and ground state.", "The gap in r²SCAN+U may be too narrow, but a U on Mo or W can also open a gap in a crystal that is really a metal.", "r²SCAN+U can choose the wrong magnetic order, or give one to a crystal that really has none.", "With a U, an order of the d orbitals can distort a crystal far more than it really does."], "structure": {"cell": {"a": 5.613, "b": 5.619, "c": 5.651, "alpha": 119.44, "beta": 91.23, "gamma": 118.53}, "sites": [["Sr", "2i", 0.2481, 0.4991, 0.7471], ["Mo", "1a", 0, 0, 0], ["Mo", "1f", 0.5, 0, 0.5], ["O", "2i", 0.2064, 0.9775, 0.271], ["O", "2i", 0.2263, 0.4911, 0.2843], ["O", "2i", 0.3131, 0.0542, 0.8034]], "relaxed_in": "r²SCAN+U (U = 2.7 eV on Mo)", "starting_structure": "a calculated one from the Alexandria database"}, "ground_state": {"method": "r²SCAN+U", "program": "our DFT code", "energy_above_hull_meV_per_atom": 0, "magnetic_order": "antiferromagnetic"}, "notes_on_the_results": {"notes": ["In VASP the d electrons didn't stay in the orbitals that they fill in the ground state.", "The remaining notes are on the crystal's structure and ground state.", "The crystal's relaxation began in space group C2/m with 10 atoms in the primitive cell, and didn't keep that symmetry."]}, "run_times": {"this_calculation": ["VASP, G₀W₀@HSE06 quasiparticle energies with ground states in r²SCAN+U and HSE06 (20 atoms, 2 k-points, 672 bands, 100 eV screening cutoff, spin-polarised): 16 min on 16 vCPUs (AMD EPYC)."]}}